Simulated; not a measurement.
{"material": "amorphous Ti₉₁Bi₉ oxide", "nominal_atomic_percent": {"Bi": 3.05, "O": 66.16, "Ti": 30.8}, "how_its_cells_were_made": "The learned potential PET-MAD-S 1.6 cooled 6 melts of about 100 atoms (starting temperature 2700 to 3300 K) at 60 to 72 K/ps, with its pressure corrected to DFT's, to 45% of their starting temperature, and then to 300 K in a few ps. VASP, in r²SCAN+rVV10 without spin, then relaxed each glass's atoms and volume at 0 K. Springs kept the hot anions from pairing. So fast a quench leaves more disorder than a real glass has, and the composition may really crystallise or unmix.", "cells": 6, "density": {"method": "The volume that VASP's r²SCAN+rVV10 gave after the learned potential's quench.", "known_error": "It was 4% from the measured density (root mean square) in 45 oxide glasses and dense films.", "g_per_cm3": 4.48}, "thermal_conductivity": {"method": "Calculated by the harmonic theory of Allen and Feldman, in r²SCAN+rVV10 without spin, by our plane-wave PAW DFT code. That relaxed each cell's atoms again at its volume, to 0.003 eV/Å, and found its force constants by perturbation theory, at 500 eV and Γ. They were interpolated to 4×4×4 wavevectors, with the long-ranged forces of the Born charges. A mode's diffusivity sums its couplings to the others by the heat flux, and we gave that sum's delta function a Gaussian's standard deviation of 1.2 to 1.3 meV, which is four spacings of the lower half of the modes. The modes have Bose–Einstein statistics, and the structure is frozen at every temperature. Anharmonicity, the long free paths of sound waves, any electrons' heat and a film's interfaces are left out.", "known_error": "It usually reads low, and it failed its check on films. For about 55 bulk oxide glasses at room temperature, it gave a median 0.8 of the measured value, and 0.65 to 1.1 for eight in ten. About a quarter of those were measured as diffusivities, which we multiplied by our own heat capacities. For 19 oxide and nitride films the median was 0.8 too, but that range was 0.5 to 1.6, and it predicted the changes between one laboratory's films no better than assuming none. In–Zn and In–Ga–Zn oxides read 0.45 to 0.75, and no oxide of Hf or Zr could be checked. Other temperatures are nearly unchecked, and the cold values can be much lower still, as Si₃N₄'s was at 100 K.", "numerical_tests": "In tests on three to fourteen oxide cells each, other k-points, a higher cutoff or HSE06 moved the value at 300 K by under 2%. Twice the atoms moved Al₂O₃'s by 2%, and SiO₂'s by −1 ± 8%. VASP's force constants, with our own sum, agreed within 3% in two cells.", "at_300_k_w_per_m_k": 1.09, "its_standard_error_over_the_cells": 0.02, "by_cell_at_300_k_w_per_m_k": {"1": 1.03, "2": 1.14, "3": 1.02, "4": 1.11, "5": 1.09, "6": 1.15}, "thermal_diffusivity_at_300_k_mm2_per_s": 0.419, "by_temperature_w_per_m_k": {"100 K": 0.47, "150 K": 0.705, "200 K": 0.879, "250 K": 1.0, "300 K": 1.09, "400 K": 1.2, "500 K": 1.26, "600 K": 1.3}}, "minimum_thermal_conductivity": {"method": "Cahill and Pohl's formula, for comparison, with the speeds of sound from Voigt's averages of VASP's r²SCAN+rVV10 elastic constants. For those a learned potential proposed how the ions follow a strain.", "known_error": "For about 75 oxides and nitrides, the value at 300 K was a median 1.0 times the measured one, and 0.7 to 1.6 for eight in ten. Such cells' Young's moduli average about a fifth under the measured ones, so the speeds are probably a tenth low.", "longitudinal_and_transverse_speeds_km_per_s": [5.98, 3.15], "at_300_k_w_per_m_k": 1.1, "at_high_temperature_w_per_m_k": 1.3}, "thermodynamics": {"method": "Our harmonic sums over the same r²SCAN+rVV10 modes of our DFT code, at constant volume.", "known_error": "They weren't checked against measurements. They leave out anharmonicity, expansion, the glass transition and the configurational entropy.", "heat_capacity_j_per_g_k": {"100 K": 0.215, "150 K": 0.345, "200 K": 0.448, "250 K": 0.525, "300 K": 0.582, "400 K": 0.656, "500 K": 0.698, "600 K": 0.723}, "vibrational_entropy_at_300_k_j_per_k_and_mole_of_atoms": 18.0, "zero_point_energy_mev_per_atom": 72.5}, "vibrations": {"method": "Our sums over the same harmonic r²SCAN+rVV10 modes and Allen–Feldman diffusivities of our DFT code, with the cells pooled. A participation ratio is 1 where all atoms share a mode's energy equally.", "known_error": "They weren't checked against measurements. In four cells of various glasses, VASP's wavenumbers agreed within about 5 cm⁻¹ (root mean square). So small a cell describes the lowest band poorly, and overstates a localised mode's participation ratio.", "columns": ["per cent of the modes", "their mean diffusivity in mm²/s", "per cent of the conductivity at 300 K", "their mean participation ratio at Γ", "per cent of the infrared intensity at Γ, by the Born charges of every cell"], "by_wavenumber_per_cm": {"0 to 50": [1.3, 0.837, 3.6, 0.08, 0.2], "50 to 100": [5.1, 0.509, 8.4, 0.18, 0.9], "100 to 150": [7.0, 0.514, 11.3, 0.43, 1.7], "150 to 200": [8.4, 0.479, 12.4, 0.44, 3.6], "200 to 250": [8.9, 0.454, 11.9, 0.47, 7.3], "250 to 300": [8.8, 0.441, 10.9, 0.48, 8.4], "300 to 350": [8.3, 0.426, 9.3, 0.48, 10.1], "350 to 400": [7.8, 0.393, 7.7, 0.46, 10.8], "400 to 450": [7.6, 0.345, 6.1, 0.43, 10.6], "450 to 500": [7.2, 0.322, 5.0, 0.41, 10.6], "500 to 550": [6.4, 0.314, 4.0, 0.4, 10.5], "550 to 600": [5.4, 0.306, 3.0, 0.37, 8.8], "600 to 650": [4.6, 0.282, 2.1, 0.32, 5.2], "650 to 700": [2.8, 0.247, 1.0, 0.29, 3.6], "700 to 750": [2.5, 0.307, 1.0, 0.3, 1.8], "750 to 800": [2.6, 0.315, 0.9, 0.29, 2.0], "800 to 850": [2.6, 0.308, 0.8, 0.22, 2.0], "850 to 900": [1.8, 0.289, 0.5, 0.14, 1.1], "900 to 950": [0.7, 0.233, 0.1, 0.08, 0.9]}}, "dielectric_response": {"method": "Perturbation theory in r²SCAN+rVV10 by our DFT code, on a shifted 2×2×2 mesh, with the ions' part from the harmonic modes at Γ. One soft mode can dominate that part in a cell, so these are medians over every cell.", "known_error": "These weren't themselves checked against measurements. In 356 oxide cells both constants were a median 2% above those of a method in VASP, whose static constant erred by about 25% against measured oxides. That one was 1.6 to 1.8 times too high for five of nine films with much La or Zr, and only 0.4 to 0.6 of the four highest measured constants, those of Nb₂O₅, SrTa₂O₆, LaLuO₃ and a bismuth borate.", "electronic_dielectric_constant": 5.65, "static_dielectric_constant": 33.2, "mean_born_charges_e": {"Bi": 4.81, "O": -2.7, "Ti": 5.35}}, "run_times": ["r²SCAN+rVV10 relaxation, perturbation theory with a field and Allen–Feldman sums in our DFT code, 6 runs (98 to 103 atoms): 503 to 713 s each on 16 vCPUs (AMD EPYC)."]}